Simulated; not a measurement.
{"formula": "LiSbF6", "space_group": "R-3", "property": "doping limits", "method": {"name": "r²SCAN supercells of the charged native defects, at one k-point, corrected for their size, and set against HSE06's band edges", "program": "VASP 6.6.1, with our DFT code for the band edges and the permittivity, and pydefect 0.10.1 for the correction", "known_error": "Where two crystals' limits differed by 0.75 eV or more, the one with the lower value had reached the higher measured carrier density in 26 of 26 p-type pairs, mostly against three oxides, and 36 of 47 n-type ones, and in wide gaps the limits can be too hopeful by 0.7 eV or more."}, "notes": ["The limits are from vacancies of Li, Sb and F; the vacancy of a whole SbF₆ ion; interstitial Li, Sb and F; the antisites F on Li, F on Sb, Li on F, Sb on F, Sb on Li and Li on Sb. Net charges are in brackets, with any spin. With its electrons paired, each is taken at its usual charges, or, if it has none, at growing charges of both signs, up to one that is too great for it, and beyond 4 only as far as its ions' full charges lead. Unpaired electrons are tried where one of those states has a level for them. A listed state needn't be the defect's stable one anywhere in the gap, and at a high charge may include carriers that the host traps beside it. No molecular ion was calculated as an interstitial. The supercell has 64 atoms, and its images lie 10.2 Å apart. There, at one mean-value k-point, away from Γ, VASP relaxed 85 defect structures with PBEsol, and then, with r²SCAN, each defect's best at each charge that it held. A relaxation stops, often at its first step in the second functional, once it is predicted to gain under 4 meV more in the first or 8 meV in the second, and that gain is counted. One that runs out of steps may have up to 50 meV left. The size correction (after Kumagai and Oba) uses a static permittivity of 4.7 to 5.2 by axis.", "A limit is the Fermi level at which the first of these native defects costs nothing, and says nothing of whether a dopant dissolves or is shallow. The growth may be as rich in F as the element is at 0 K, and isn't limited by the hot gas.", "The remaining notes are on the crystal's structure and ground state.", "The gap of a halide in r²SCAN is typically 25 to 35% too narrow, by our tests."], "caution": "Some of these results are doubtful; see the notes after them.", "values": {"host_band_gap_eV": 7.76, "p_type_limit_above_valence_band_eV": 0.73, "n_type_limit_below_conduction_band_eV": null, "growth_for_these_limits": "the best for each doping", "are_only_lower_bounds": true}, "structure": {"cell": {"a": 5.09, "c": 13.609}, "sites": [["Li", "3a", 0, 0, 0], ["Sb", "3b", 0, 0, 0.5], ["F", "18f", 0.0113, 0.3856, 0.2471]], "relaxed_in": "r²SCAN", "starting_structure": "a calculated one from the Materials Project"}, "ground_state": {"method": "r²SCAN", "program": "our DFT code", "energy_above_hull_meV_per_atom": 0, "magnetic_order": "none"}, "notes_on_the_results": {"notes": ["Aligned by the mean electrostatic potential, HSE06's valence-band top lies 1.16 eV below r²SCAN's, and its conduction-band bottom 0.48 eV above r²SCAN's, whose gap is 6.12 eV with the supercell's settings. These values leave out spin–orbit coupling, which hardly changes the ground state's gap. The chemical potentials are bounded by the crystal's competing phases, calculated in our DFT code with r²SCAN at 0 K. Any lower form of its own formula is ignored.", "p-type limit: 0.73 eV, counted from the valence-band top into the gap. With the Fermi level there, interstitial Li (+) costs nothing. This is in the growth that favours p-type doping most, with chemical potentials, counted from the elements at 0 K, of −7.55 eV for Li, −14.39 eV for Sb and 0.00 eV for F, in equilibrium with F₂ and solid SbF₅ (structure by analogy). The limit depends on how stable solid SbF₅ really is, for which only a predicted structure was used.", "In that growth, with the Fermi level at the valence-band top, the formation energies, in the order in which the donors would pin it, are −0.73 eV for interstitial Li (+), −0.58 eV for the SbF₆ vacancy (+), −0.97 eV for Sb on Li (4+), −0.21 eV for the F vacancy (+), −0.13 eV for interstitial F (+), −0.01 eV for F on Sb (2+), 0.07 eV for Li on F (2+), 0.66 eV for Sb on Li (3+, spin 1/2), 0.61 eV for F on Sb (+, spin 1/2), 1.85 eV for Sb on Li (2+), 5.30 eV for interstitial Sb (5+), 4.49 eV for interstitial Sb (4+, spin 1/2), 2.30 eV for F on Li (2+, spin 1), 3.83 eV for interstitial Sb (3+), 5.26 eV for Sb on F (4+), 1.41 eV for F on Li (+, spin 1/2), 7.15 eV for Sb on F (3+, spin 1/2), 7.32 eV for interstitial Sb (2+, spin 1/2), 3.99 eV for Li on F (+, spin 1/2), 9.17 eV for Sb on F (2+), 7.94 eV for Sb on Li (+, spin 1/2) and 14.37 eV for Sb on F (+, spin 1/2). Where a defect costs more at a greater charge, by these energies it never takes that charge with the Fermi level in the gap. For Sb on F (6+) there is only a rough estimate from PBEsol, by which it would pin the Fermi level later. Interstitial Li (+) has 6 F at 1.94 to 2.25 Å.", "n-type limit: not settled, since a calculation gave no energy for Li on Sb (4−), which might pin first. The structures that did settle put it at 0.84 eV or more, counted from the conduction-band bottom into the gap. With the Fermi level at that value, the Li vacancy (−) costs nothing. This is with chemical potentials, counted from the elements at 0 K, of −3.53 eV for Li, −1.56 eV for Sb and −2.81 eV for F, in equilibrium with solid LiF from the Materials Project and solid LiSbF₄ from the Materials Project.", "In that growth, with the Fermi level at the conduction-band bottom, the formation energies, in the order in which the acceptors would pin it, are −0.84 eV for the Li vacancy (−), −0.46 eV for the F vacancy (−), 0.13 eV for F on Li (2−), 0.13 eV for interstitial F (−), 0.43 eV for Li on F (2−), 0.91 eV for Li on F (4−), 0.95 eV for Li on F (3−, spin 1/2), 3.53 eV for the Sb vacancy (5−), 3.60 eV for F on Li (4−, spin 1), 2.39 eV for Sb on F (2−), 4.92 eV for the Sb vacancy (4−, spin 1/2), 1.26 eV for Li on F (−, spin 1/2), 3.34 eV for F on Li (−, spin 1/2), 12.85 eV for F on Sb (2−, spin 1) and 16.06 eV for F on Sb (−, spin 3/2). Where a defect costs more at a greater charge, by these energies it never takes that charge with the Fermi level in the gap. For F on Sb (4−), F on Sb (6−), a lower form of Sb on F (2−) and Sb on F (−) there is only a rough estimate from PBEsol, by which each would pin the Fermi level later. Around the Li vacancy (−), its 6 nearest F (at first 2.01 Å away) move about 0.05 Å outwards.", "HSE06 often falls short in a gap this wide. DD-RSH-CAM, a hybrid whose exact exchange follows the crystal's screening in r²SCAN, puts the band edges 12.6 eV apart, by our DFT code and without spin–orbit coupling. With its edges in place of HSE06's, the same defects would give a p-type limit of 4.22 eV. That can't be trusted across so large a difference, but the limits from HSE06 are probably too hopeful.", "F on Li (4+), F on Li (3+), F on Sb (4+), F on Sb (3+), Li on F (4+), Li on F (3+) and Sb on Li (5+) are left out, since each doesn't hold that charge here, and takes electrons from the valence band or from distant atoms. Sb on F (4−) is left out, since it doesn't hold that charge here, and gives electrons to the conduction band or to distant atoms. F on Li (3−) and F on Sb (3−) are left out, since each gave no energy, so a limit may in truth lie deeper in the gap. Whether a defect holds a charge was tested only in PBEsol or r²SCAN, so a state that is left out might be held with the Fermi level between r²SCAN's band edge and HSE06's. The p-type limit lies beyond r²SCAN's own band edge, so such a state could pin the Fermi level sooner. One of the runs for each of F on Sb (2+) and F on Sb (2−, spin 1) gave no usable energy, so a cheaper form may have been missed. A hole or an electron in a wide orbital that is made of a band's own states is taken to move with that band's edge from r²SCAN to HSE06. The formation energies above include that change, which is 2.32 eV for F on Li (2+, spin 1) and 1.16 eV for F on Li (+, spin 1/2).", "A self-trapped hole in the perfect crystal, which isn't counted here, costs nothing with the Fermi level 1.75 eV above the valence-band top, so by this method it pins the Fermi level there first.", "The remaining notes are on the crystal's structure and ground state.", "Learned potentials relaxed some other structures of this formula and put them higher, and DFT didn't calculate them, so one may still be lower."]}, "run_times": {"this_property": ["Our DFT code, r²SCAN single point (8 atoms, 98 k-points): 5 s on 4 vCPUs (AMD EPYC).", "Our DFT code, HSE06 single point with band energies (8 atoms, 4×4×4 k-mesh, bands at 1 k-point): 11 s on 16 vCPUs (AMD EPYC).", "Our DFT code, r²SCAN single point with band energies (8 atoms, 6×6×6 k-mesh, bands at 4 k-points): 4 s on 4 vCPUs (AMD EPYC).", "Our DFT code, r²SCAN DFPT Γ-point phonons, permittivity and Born charges with their ground state (8 atoms, 98 k-points, further k-points of its own for the field's response): 11 s on 16 vCPUs (AMD EPYC).", "pydefect, finite-size charge corrections, 119 runs: 2 to 3 s each on 4 vCPUs, summing to 4.7 min.", "Our DFT code, r²SCAN DFPT permittivity and Born charges with their ground state (8 atoms, 98 k-points, further k-points of its own for the field's response): 9 s on 16 vCPUs (AMD EPYC).", "Our DFT code, RPA@r²SCAN dielectric matrix at one q-point with its ground state (8 atoms, 9 k-points, 913 empty bands, 150 eV screening cutoff): 10 s on 16 vCPUs (Intel Xeon).", "Our DFT code, DD-RSH-CAM single point (8 atoms, 4×4×4 k-mesh): 32 s on 16 vCPUs (Intel Xeon).", "Our DFT code, DD-RSH-CAM's screened stand-in single point with band energies (8 atoms, 4×4×4 k-mesh, bands at 1 k-point): 19 s on 16 vCPUs (AMD EPYC).", "Its runs, timed or not, include those on the perfect crystal, and any on an element, but not those behind its hull of competing phases."]}}